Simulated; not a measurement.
{"material": "WGe₂ on InP(001)", "family": "semiconductors under one contact", "design": {"semiconductor": "InP", "face": "(001)", "contact": "WGe2"}, "name": "WGe₂ on InP(001)", "semiconductor": "InP", "semiconductor_face": "(001)", "contact": "WGe2", "contact_structure": "MoSi₂ type", "contact_space_group": "I4/mmm", "spin": "none, so any magnetic order is left out", "terminating_element": null, "segregated_element": null, "method": "Periodic cells of alternating semiconductor and contact, each with two interfaces and its own orientation of the contact, which takes the strain. The learned potential PET-MAD chose each cell's endings and arrangement. Our DFT code then relaxed all but the semiconductor's middle in r²SCAN (PAW, 480 eV). A barrier joins r²SCAN's Fermi level to the bulk's HSE06 band edges through the electrostatic potential in that middle, with spin–orbit coupling in the valence edge. It and the interface energy are means of the cell's two interfaces. The interface energy is against the bulk semiconductor and the strained contact, whose strain energy is the learned potential's, at the chemical potentials given, and against the pure element for any added atoms. A relaxation has settled once its forces are under 0.12 eV/Å and the next step promises under 0.03 eV, or once they are under 0.35 eV/Å and two steps have gained under 0.03 eV.", "check_against_measurements": {"summary": "The calculated electron barriers were compared with 84 published values, for cleanly laid metals and a few silicides on 16 semiconductors, and their difference between two semiconductors under one contact was 0.42 eV off (root mean square), or 0.38 eV without two partly finished cases. Diamond, SiC, GaN and ZnO were then set aside, as their barriers had been 0.6 to 1.2 eV off in separate checks of changing the contact, and on the other eleven it was 0.30 eV off, against 0.58 eV for predicting none, with barriers that were 0.16 eV too low on average, and nearly 0.4 eV on ZnS, ZnTe and CdTe. The difference between two contacts on one III–V crystal was worse than predicting none, and so was that between two nitrides or other such compounds on Si or Ge. On Ge, counting a later comparison, six of the seven contacts that were calculated under 0.35 eV measure 0.49 to 0.60. The ordered alloys, InAs, GaSb, AlSb, AlP, BP, BAs, BeTe, CdSe, the polar faces of CdS, compound contacts on any of these but Si and Ge, hole barriers, interface energies and the effect of changing the face are unchecked.", "properties": {"electron barrier": {"bar": "missed, with an error in a change of 0.42 eV, against a bar of 0.40 and 1.50 for predicting no change, once two partly finished cases are counted", "least_change_taken_as_resolved": "0.45 eV"}}, "failed": {"a barrier's change between two contacts on one III–V crystal": "an error in a change of 0.22 eV, against a bar of 0.40 and 0.17 for predicting no change", "a barrier's change between two nitrides or other such compounds on Si or Ge": "an error in a change of 0.36 eV, against a bar of 0.40 and 0.26 for predicting no change"}}, "notes": ["every interface is clean and at 0 K; the search lets the outer 3 to 4 Å of each crystal mix, which for a reactive metal can take up most or all of the contact, as that may be only 11 Å thick", "the search is short and can miss the lowest arrangement, and the barriers have no image lowering or band bending", "the k-mesh is shifted to leave out the zone's centre, so states at a band's very edge aren't sampled; a negative barrier means that the Fermi level lies in the band, and its size is rough", "VASP supplied the band edges' small steps from the k-mesh to the true extrema, and the spin–orbit shift"], "caution": "Some of these results are doubtful; see the notes after them.", "electron_barrier_eV": 0.39, "hole_barrier_eV": 0.94, "hse06_band_gap_eV": 1.34, "interface_energy_J_per_m2": 1.2, "values_are": "means over the cells", "cells_without_a_result": 0, "barrier_standard_error_eV": 0.1, "barrier_standard_error_is": "from the 0.14 eV by which such a contact's cells usually scatter", "chemical_potentials_against_the_elements_eV": {"In": -0.38, "P": -0.38, "W": 0.13, "Ge": 0.13}, "cells": [{"contact_face": "(001)", "contact_strains_percent": [-0.7, -0.7], "area_angstrom2": 87.1, "formula": "Ge58In40P44W32", "electron_barrier_eV": 0.4, "hole_barrier_eV": 0.94, "interface_energy_J_per_m2": 1.09, "k_mesh": [4, 4, 1], "largest_force_eV_per_angstrom": 0.068, "relaxation_settled": true, "thickest_mixed_layer_angstrom": 0.8, "contact_atoms": 90, "contact_atoms_over_3.6_angstrom_from_the_semiconductors": 53, "structure_from_the_learned_potential": {"lattice_angstrom": [[4.174, 8.349, 0.0], [-8.349, 4.174, 0.0], [0.85, -5.177, 40.613]], "species": ["Ge", "Ge", "Ge", "Ge", "Ge", "Ge", "Ge", "Ge", "W", "W", "W", "W", "W", "W", "W", "W", "P", "Ge", "Ge", "Ge", "P", "P", "P", "Ge", "P", "In", "In", "In", "In", "In", "P", "P", "P", "P", "P", "In", "In", "In", "In", "In", "P", "P", "P", "P", "P", "In", "In", "In", "In", "In", "P", "P", "P", "P", "P", "In", "In", "In", "In", "In", "P", "P", "P", "P", "P", "In", "In", "In", "In", "In", "P", "P", "P", "P", "P", "In", "In", "In", "In", "In", "P", "P", "P", "P", "P", "In", "In", "In", "In", "In", "P", "P", "P", "P", "P", "In", "In", "In", "In", "In", "Ge", "P", "P", "Ge", "P", "Ge", "Ge", "Ge", "Ge", "P", "W", "W", "W", "W", "W", "W", "W", "W", "Ge", "Ge", "Ge", "Ge", "Ge", "Ge", "Ge", "Ge", "Ge", "Ge", "Ge", "Ge", "Ge", "Ge", "Ge", "Ge", "W", "W", "W", "W", "W", "W", "W", "W", "Ge", "Ge", "Ge", "Ge", "Ge", "Ge", "Ge", "Ge", "Ge", "Ge", "Ge", "Ge", "Ge", "Ge", "Ge", "Ge", "W", "W", "W", "W", "W", "W", "W", "W", "Ge", "Ge", "Ge", "Ge", "Ge", "Ge", "Ge", "Ge"], "cartesian_positions_angstrom": [[-3.521, 9.43, -15.497], [1.702, 4.182, -15.408], [-1.482, 3.205, -15.393], [3.753, 8.393, -15.355], [-0.414, 10.527, -15.29], [0.696, 7.306, -15.268], [-5.615, 5.283, -15.203], [-2.463, 6.307, -15.181], [1.701, 9.434, -14.175], [0.585, 2.181, -14.168], [2.852, 6.189, -14.159], [-2.566, 11.479, -14.113], [-1.469, 8.466, -14.106], [-0.323, 5.221, -14.103], [-4.542, 7.44, -14.074], [-3.543, 4.212, -13.999], [-3.446, 9.407, -12.904], [-1.482, 3.113, -12.708], [1.703, 4.216, -12.714], [3.127, 8.094, -12.478], [-0.744, 6.865, -12.374], [-7.283, 4.823, -12.364], [0.27, 8.832, -12.288], [-4.925, 2.786, -12.269], [-4.062, 5.897, -12.22], [-5.977, 5.972, -10.406], [2.841, 6.196, -10.439], [-2.267, 6.334, -10.402], [-2.522, 10.431, -10.273], [-2.041, 2.126, -10.283], [-6.223, 8.246, -9.062], [2.091, 8.299, -8.918], [-2.121, 4.263, -8.854], [-2.108, 8.337, -8.85], [-6.267, 4.108, -8.704], [0.007, 8.328, -7.418], [-4.157, 4.158, -7.301], [-4.216, 8.32, -7.399], [-0.052, 0.048, -7.327], [0.05, 4.196, -7.474], [-4.164, 2.043, -5.9], [-4.178, 6.267, -5.886], [-4.191, 10.425, -5.926], [-0.001, 2.151, -5.913], [0.017, 6.245, -5.938], [2.087, 6.262, -4.428], [-2.087, 2.087, -4.428], [-2.087, 6.262, -4.428], [-2.087, 10.436, -4.428], [-6.262, 6.262, -4.428], [2.087, 8.349, -2.952], [-2.087, 4.174, -2.952], [-2.087, 8.349, -2.952], [-6.262, 4.174, -2.952], [2.087, 4.174, -2.952], [-4.174, 8.349, -1.476], [0.0, 0.0, -1.476], [0.0, 4.174, -1.476], [0.0, 8.349, -1.476], [-4.174, 4.174, -1.476], [-4.174, 10.436, 0.0], [0.0, 2.087, 0.0], [0.0, 6.262, 0.0], [-4.174, 2.087, 0.0], [-4.174, 6.262, 0.0], [-2.087, 6.262, 1.476], [-2.087, 10.436, 1.476], [-6.262, 6.262, 1.476], [2.087, 6.262, 1.476], [-2.087, 2.087, 1.476], [-2.087, 8.349, 2.952], [-6.262, 4.174, 2.952], [2.087, 4.174, 2.952], [2.087, 8.349, 2.952], [-2.087, 4.174, 2.952], [0.0, 4.174, 4.428], [0.0, 8.349, 4.428], [-4.174, 4.174, 4.428], [-4.174, 8.349, 4.428], [0.0, 0.0, 4.428], [0.002, 6.253, 5.897], [-4.189, 2.092, 5.887], [-4.15, 6.266, 5.923], [-4.164, 10.417, 5.919], [0.002, 2.107, 5.933], [-6.236, 6.34, 7.397], [2.079, 6.171, 7.371], [-2.131, 2.149, 7.367], [-2.053, 6.254, 7.398], [-2.068, 10.397, 7.385], [2.119, 8.32, 8.712], [-6.294, 4.173, 8.804], [-2.03, 8.318, 8.91], [-2.1, 4.214, 8.962], [2.067, 4.202, 9.012], [-0.048, 0.516, 10.191], [-4.282, 4.548, 10.276], [0.146, 8.358, 10.282], [-0.08, 3.359, 10.389], [-4.09, 8.524, 10.489], [-5.118, 6.489, 12.272], [-0.017, 6.842, 12.478], [2.881, 7.797, 12.512], [0.701, 9.709, 12.517], [-4.161, 3.586, 12.598], [-2.222, 6.213, 12.732], [-7.41, 4.439, 12.775], [-2.737, 9.453, 12.857], [-5.866, 8.752, 12.897], [-0.585, 3.256, 13.052], [-1.544, 1.172, 14.283], [-6.891, 6.432, 14.319], [0.404, 5.256, 14.328], [-0.655, 8.382, 14.319], [-5.811, 3.158, 14.326], [-2.582, 4.211, 14.343], [-4.728, 10.554, 14.355], [-3.768, 7.431, 14.37], [-4.77, 5.296, 15.455], [1.492, 7.403, 15.471], [-3.698, 2.105, 15.496], [-1.674, 6.33, 15.562], [-7.847, 4.286, 15.567], [-2.68, 9.471, 15.603], [-5.823, 8.485, 15.612], [-0.57, 3.217, 15.688], [0.451, 5.341, 17.034], [-6.815, 6.339, 17.027], [-3.733, 7.373, 17.035], [-2.707, 4.252, 17.022], [-1.641, 1.108, 17.022], [-4.768, 10.551, 17.033], [-5.777, 3.215, 17.015], [-0.581, 8.424, 17.021], [-1.637, 6.347, 18.378], [-0.584, 3.215, 18.394], [-5.813, 8.442, 18.382], [-4.765, 5.3, 18.365], [-3.715, 2.162, 18.364], [1.496, 7.398, 18.366], [-7.888, 4.268, 18.373], [-2.676, 9.479, 18.388], [0.454, 5.305, 19.713], [-6.85, 6.35, 19.71], [-3.721, 7.394, 19.704], [-2.67, 4.255, 19.693], [-1.625, 1.13, 19.713], [-4.762, 10.527, 19.704], [-5.806, 3.212, 19.696], [-0.59, 8.434, 19.709], [-1.635, 6.346, 21.132], [-0.585, 3.218, 21.146], [-5.806, 8.439, 21.136], [-4.758, 5.297, 21.121], [-3.717, 2.175, 21.133], [1.499, 7.394, 21.142], [-7.889, 4.256, 21.139], [-2.679, 9.482, 21.135], [-3.723, 7.387, 22.454], [-2.671, 4.256, 22.433], [0.451, 5.314, 22.471], [-6.848, 6.341, 22.466], [-5.803, 3.214, 22.448], [-0.586, 8.437, 22.473], [-1.63, 1.127, 22.483], [-4.774, 10.532, 22.452], [-1.613, 6.38, 23.809], [-0.55, 3.197, 23.821], [-5.832, 8.427, 23.798], [-4.773, 5.313, 23.792], [-3.698, 2.124, 23.823], [1.478, 7.418, 23.848], [-7.906, 4.284, 23.825], [-2.677, 9.456, 23.801]]}, "structure_relaxed_in_r2scan": {"lattice_angstrom": [[4.174, 8.349, 0.0], [-8.349, 4.174, 0.0], [0.83, -5.134, 40.655]], "species": ["Ge", "Ge", "Ge", "Ge", "Ge", "Ge", "Ge", "Ge", "W", "W", "W", "W", "W", "W", "W", "W", "P", "Ge", "Ge", "Ge", "P", "P", "P", "Ge", "P", "In", "In", "In", "In", "In", "P", "P", "P", "P", "P", "In", "In", "In", "In", "In", "P", "P", "P", "P", "P", "In", "In", "In", "In", "In", "P", "P", "P", "P", "P", "In", "In", "In", "In", "In", "P", "P", "P", "P", "P", "In", "In", "In", "In", "In", "P", "P", "P", "P", "P", "In", "In", "In", "In", "In", "P", "P", "P", "P", "P", "In", "In", "In", "In", "In", "P", "P", "P", "P", "P", "In", "In", "In", "In", "In", "Ge", "P", "P", "Ge", "P", "Ge", "Ge", "Ge", "Ge", "P", "W", "W", "W", "W", "W", "W", "W", "W", "Ge", "Ge", "Ge", "Ge", "Ge", "Ge", "Ge", "Ge", "Ge", "Ge", "Ge", "Ge", "Ge", "Ge", "Ge", "Ge", "W", "W", "W", "W", "W", "W", "W", "W", "Ge", "Ge", "Ge", "Ge", "Ge", "Ge", "Ge", "Ge", "Ge", "Ge", "Ge", "Ge", "Ge", "Ge", "Ge", "Ge", "W", "W", "W", "W", "W", "W", "W", "W", "Ge", "Ge", "Ge", "Ge", "Ge", "Ge", "Ge", "Ge"], "cartesian_positions_angstrom": [[-3.489, 9.386, -15.493], [1.727, 4.153, -15.409], [-1.456, 3.151, -15.423], [3.766, 8.348, -15.345], [-0.398, 10.484, -15.28], [0.734, 7.255, -15.293], [-5.605, 5.246, -15.249], [-2.445, 6.257, -15.209], [1.705, 9.396, -14.196], [0.588, 2.155, -14.179], [2.889, 6.131, -14.133], [-2.536, 11.455, -14.113], [-1.447, 8.399, -14.12], [-0.302, 5.176, -14.11], [-4.535, 7.389, -14.08], [-3.505, 4.164, -14.013], [-3.4, 9.341, -12.856], [-1.467, 3.056, -12.703], [1.719, 4.159, -12.695], [3.018, 8.044, -12.426], [-0.635, 6.823, -12.354], [-7.376, 4.788, -12.354], [0.212, 8.863, -12.333], [-4.924, 2.98, -12.205], [-4.053, 5.881, -12.185], [-6.013, 5.987, -10.452], [2.814, 6.273, -10.32], [-2.22, 6.323, -10.415], [-2.62, 10.427, -10.293], [-1.924, 2.171, -10.242], [-6.254, 8.253, -9.067], [2.078, 8.375, -8.867], [-2.116, 4.285, -8.84], [-2.107, 8.346, -8.877], [-6.268, 4.119, -8.74], [-0.017, 8.358, -7.405], [-4.173, 4.17, -7.316], [-4.221, 8.319, -7.422], [-0.034, 0.06, -7.323], [0.052, 4.207, -7.452], [-4.17, 2.068, -5.889], [-4.18, 6.278, -5.886], [-4.19, 10.425, -5.927], [-0.002, 2.158, -5.896], [0.014, 6.267, -5.928], [2.087, 6.262, -4.428], [-2.087, 2.087, -4.428], [-2.087, 6.262, -4.428], [-2.087, 10.436, -4.428], [-6.262, 6.262, -4.428], [2.087, 8.349, -2.952], [-2.087, 4.174, -2.952], [-2.087, 8.349, -2.952], [-6.262, 4.174, -2.952], [2.087, 4.174, -2.952], [-4.174, 8.349, -1.476], [0.0, 0.0, -1.476], [0.0, 4.174, -1.476], [0.0, 8.349, -1.476], [-4.174, 4.174, -1.476], [-4.174, 10.436, 0.0], [0.0, 2.087, 0.0], [0.0, 6.262, 0.0], [-4.174, 2.087, 0.0], [-4.174, 6.262, 0.0], [-2.087, 6.262, 1.476], [-2.087, 10.436, 1.476], [-6.262, 6.262, 1.476], [2.087, 6.262, 1.476], [-2.087, 2.087, 1.476], [-2.087, 8.349, 2.952], [-6.262, 4.174, 2.952], [2.087, 4.174, 2.952], [2.087, 8.349, 2.952], [-2.087, 4.174, 2.952], [0.0, 4.174, 4.428], [0.0, 8.349, 4.428], [-4.174, 4.174, 4.428], [-4.174, 8.349, 4.428], [0.0, 0.0, 4.428], [-0.008, 6.252, 5.883], [-4.189, 2.09, 5.876], [-4.156, 6.267, 5.919], [-4.16, 10.415, 5.91], [-0.001, 2.111, 5.94], [-6.232, 6.337, 7.415], [2.072, 6.142, 7.345], [-2.145, 2.139, 7.377], [-2.056, 6.238, 7.394], [-2.064, 10.393, 7.38], [2.123, 8.287, 8.681], [-6.275, 4.163, 8.813], [-2.006, 8.312, 8.894], [-2.121, 4.209, 8.962], [2.075, 4.214, 9.023], [-0.054, 0.568, 10.123], [-4.284, 4.591, 10.294], [0.168, 8.329, 10.263], [-0.103, 3.373, 10.393], [-4.053, 8.62, 10.434], [-5.15, 6.578, 12.231], [-0.076, 6.796, 12.456], [2.959, 7.831, 12.481], [0.692, 9.689, 12.468], [-4.155, 3.562, 12.594], [-2.318, 6.172, 12.675], [-7.331, 4.423, 12.728], [-2.786, 9.478, 12.809], [-5.86, 8.828, 12.869], [-0.58, 3.305, 13.016], [-1.542, 1.18, 14.262], [-6.915, 6.433, 14.291], [0.396, 5.257, 14.322], [-0.648, 8.384, 14.293], [-5.807, 3.15, 14.333], [-2.584, 4.205, 14.352], [-4.716, 10.57, 14.354], [-3.758, 7.431, 14.375], [-4.776, 5.301, 15.502], [1.493, 7.419, 15.504], [-3.69, 2.101, 15.484], [-1.679, 6.334, 15.548], [-7.84, 4.303, 15.557], [-2.676, 9.468, 15.612], [-5.827, 8.49, 15.593], [-0.573, 3.217, 15.7], [0.448, 5.339, 17.04], [-6.82, 6.35, 17.035], [-3.729, 7.378, 17.041], [-2.709, 4.254, 17.033], [-1.639, 1.114, 17.026], [-4.764, 10.55, 17.038], [-5.779, 3.214, 17.026], [-0.58, 8.429, 17.018], [-1.633, 6.354, 18.382], [-0.581, 3.214, 18.411], [-5.811, 8.448, 18.392], [-4.767, 5.301, 18.366], [-3.713, 2.161, 18.374], [1.496, 7.397, 18.365], [-7.886, 4.276, 18.379], [-2.674, 9.473, 18.389], [0.45, 5.305, 19.722], [-6.852, 6.356, 19.718], [-3.72, 7.398, 19.713], [-2.665, 4.256, 19.705], [-1.624, 1.133, 19.718], [-4.758, 10.529, 19.708], [-5.805, 3.212, 19.705], [-0.593, 8.435, 19.713], [-1.636, 6.345, 21.154], [-0.584, 3.22, 21.167], [-5.802, 8.445, 21.154], [-4.755, 5.297, 21.137], [-3.719, 2.179, 21.15], [1.501, 7.396, 21.161], [-7.886, 4.256, 21.149], [-2.682, 9.484, 21.148], [-3.72, 7.387, 22.473], [-2.673, 4.263, 22.448], [0.453, 5.312, 22.502], [-6.835, 6.338, 22.481], [-5.804, 3.215, 22.465], [-0.584, 8.441, 22.499], [-1.63, 1.126, 22.508], [-4.774, 10.541, 22.462], [-1.617, 6.376, 23.841], [-0.542, 3.195, 23.847], [-5.831, 8.43, 23.82], [-4.762, 5.315, 23.815], [-3.694, 2.136, 23.844], [1.475, 7.414, 23.869], [-7.903, 4.283, 23.839], [-2.682, 9.458, 23.814]]}}, {"contact_face": "(112)", "contact_strains_percent": [-0.7, -1.1], "area_angstrom2": 87.1, "formula": "Ge56In40P41W24", "electron_barrier_eV": 0.39, "hole_barrier_eV": 0.95, "interface_energy_J_per_m2": 1.31, "k_mesh": [4, 4, 1], "largest_force_eV_per_angstrom": 0.047, "relaxation_settled": true, "thickest_mixed_layer_angstrom": 0.1, "contact_atoms": 80, "contact_atoms_over_3.6_angstrom_from_the_semiconductors": 57, "structure_from_the_learned_potential": {"lattice_angstrom": [[4.174, 8.349, 0.0], [-8.349, 4.174, 0.0], [2.104, -4.007, 38.947]], "species": ["Ge", "Ge", "Ge", "Ge", "Ge", "Ge", "Ge", "Ge", "W", "W", "W", "W", "Ge", "Ge", "Ge", "Ge", "Ge", "Ge", "Ge", "P", "P", "Ge", "P", "In", "In", "In", "In", "In", "P", "P", "P", "P", "P", "In", "In", "In", "In", "In", "P", "P", "P", "P", "P", "In", "In", "In", "In", "In", "P", "P", "P", "P", "P", "In", "In", "In", "In", "In", "P", "P", "P", "P", "P", "In", "In", "In", "In", "In", "P", "P", "P", "P", "P", "In", "In", "In", "In", "In", "P", "P", "P", "P", "P", "In", "In", "In", "In", "In", "P", "P", "P", "P", "P", "In", "In", "In", "In", "In", "P", "P", "P", "Ge", "Ge", "Ge", "Ge", "Ge", "Ge", "Ge", "Ge", "W", "W", "W", "W", "Ge", "Ge", "Ge", "Ge", "Ge", "Ge", "Ge", "Ge", "W", "W", "W", "W", "Ge", "Ge", "Ge", "Ge", "Ge", "Ge", "Ge", "Ge", "W", "W", "W", "W", "Ge", "Ge", "Ge", "Ge", "Ge", "Ge", "Ge", "Ge", "W", "W", "W", "W", "Ge", "Ge", "Ge", "Ge", "Ge", "Ge", "Ge", "Ge", "W", "W", "W", "W"], "cartesian_positions_angstrom": [[0.433, 6.72, -15.821], [-5.834, 4.626, -15.786], [-1.628, 2.568, -15.735], [-3.726, 8.799, -15.629], [0.453, 9.316, -15.174], [-3.773, 11.431, -15.097], [-1.685, 5.16, -14.914], [-5.889, 7.293, -14.909], [2.487, 5.755, -14.562], [-3.789, 3.568, -14.514], [0.422, 1.434, -14.532], [-1.585, 7.803, -14.489], [-3.841, 6.044, -13.779], [2.563, 8.288, -13.736], [0.449, 4.437, -13.673], [-1.401, 10.226, -13.683], [-6.061, 4.732, -12.878], [0.323, 6.914, -12.827], [-2.388, 2.326, -12.725], [-2.979, 7.636, -12.411], [-0.003, 2.596, -12.389], [-4.643, 9.575, -12.342], [-2.823, 11.022, -12.029], [-6.38, 6.17, -10.534], [-1.633, 6.379, -10.477], [1.915, 6.231, -10.442], [-2.819, 2.03, -10.102], [-1.464, 10.475, -9.99], [-2.093, 4.253, -8.984], [-6.331, 8.262, -8.981], [2.089, 8.268, -8.863], [-2.032, 8.307, -8.788], [-6.26, 4.283, -8.754], [0.03, 8.295, -7.293], [-4.124, 4.288, -7.363], [-4.222, 8.339, -7.46], [-0.016, -0.016, -7.356], [-0.037, 4.12, -7.446], [-4.157, 2.123, -5.93], [-4.169, 6.33, -5.878], [-4.184, 10.401, -5.922], [-0.018, 2.081, -5.904], [0.009, 6.18, -5.895], [2.087, 6.262, -4.428], [-2.087, 2.087, -4.428], [-2.087, 6.262, -4.428], [-2.087, 10.436, -4.428], [-6.262, 6.262, -4.428], [2.087, 8.349, -2.952], [-2.087, 4.174, -2.952], [-2.087, 8.349, -2.952], [-6.262, 4.174, -2.952], [2.087, 4.174, -2.952], [-4.174, 8.349, -1.476], [0.0, 0.0, -1.476], [0.0, 4.174, -1.476], [0.0, 8.349, -1.476], [-4.174, 4.174, -1.476], [-4.174, 10.436, 0.0], [0.0, 2.087, 0.0], [0.0, 6.262, 0.0], [-4.174, 2.087, 0.0], [-4.174, 6.262, 0.0], [-2.087, 6.262, 1.476], [-2.087, 10.436, 1.476], [-6.262, 6.262, 1.476], [2.087, 6.262, 1.476], [-2.087, 2.087, 1.476], [-2.087, 8.349, 2.952], [-6.262, 4.174, 2.952], [2.087, 4.174, 2.952], [2.087, 8.349, 2.952], [-2.087, 4.174, 2.952], [0.0, 4.174, 4.428], [0.0, 8.349, 4.428], [-4.174, 4.174, 4.428], [-4.174, 8.349, 4.428], [0.0, 0.0, 4.428], [-0.031, 6.268, 5.89], [-4.092, 2.08, 5.893], [-4.196, 6.271, 5.936], [-4.221, 10.43, 5.917], [0.018, 2.08, 5.904], [-6.286, 6.271, 7.43], [2.007, 6.297, 7.408], [-2.018, 2.04, 7.428], [-2.095, 6.266, 7.39], [-2.049, 10.4, 7.26], [-6.3, 4.084, 8.777], [-2.052, 4.168, 8.862], [-1.977, 8.379, 8.829], [1.971, 4.201, 8.899], [2.089, 8.351, 8.99], [-4.147, 8.935, 10.052], [-4.198, 3.903, 10.164], [-4.145, 11.762, 10.274], [-0.084, 4.478, 10.484], [0.01, 8.722, 10.502], [-0.266, 6.62, 12.036], [-4.531, 7.65, 12.201], [-0.265, 2.551, 12.319], [-4.535, 5.227, 12.403], [-7.533, 4.614, 12.522], [-3.713, 2.471, 12.692], [-5.52, 9.715, 12.932], [-2.354, 6.493, 13.071], [-1.727, 9.984, 13.611], [2.597, 8.01, 13.682], [0.841, 3.791, 13.833], [0.65, 6.315, 14.357], [-1.629, 2.138, 14.37], [-5.773, 4.163, 14.382], [-3.593, 8.459, 14.399], [-5.496, 6.692, 14.781], [-1.59, 4.731, 14.852], [0.477, 8.915, 14.905], [-3.645, 11.025, 15.003], [-3.669, 3.26, 15.614], [0.524, 1.167, 15.627], [-1.574, 7.346, 15.629], [-5.714, 9.441, 15.714], [2.594, 7.911, 16.388], [-1.57, 9.994, 16.408], [0.477, 3.758, 16.398], [-3.663, 5.825, 16.45], [-5.734, 4.24, 17.044], [-1.566, 2.158, 17.03], [-3.617, 8.411, 17.055], [0.528, 6.341, 17.03], [0.476, 8.976, 17.698], [-3.698, 11.065, 17.729], [-1.607, 4.787, 17.708], [-5.799, 6.883, 17.663], [2.581, 5.309, 18.415], [-1.577, 7.396, 18.412], [0.488, 1.139, 18.408], [-3.679, 3.213, 18.416], [-1.566, 9.996, 19.071], [2.598, 7.915, 19.071], [-3.671, 5.82, 19.056], [0.517, 3.728, 19.077], [0.462, 6.368, 19.782], [-3.711, 8.451, 19.77], [-1.627, 2.192, 19.781], [-5.797, 4.284, 19.79], [-5.784, 6.873, 20.434], [-1.611, 4.789, 20.438], [-3.694, 11.064, 20.44], [0.486, 8.97, 20.433], [-1.586, 7.381, 21.122], [2.584, 5.311, 21.103], [-3.661, 3.216, 21.179], [0.502, 1.129, 21.169], [0.411, 3.776, 21.812], [-3.712, 5.842, 21.794], [2.535, 7.946, 21.818], [-1.65, 10.037, 21.781], [-5.792, 4.264, 22.502], [-1.612, 2.189, 22.48], [-3.712, 8.469, 22.425], [0.458, 6.366, 22.455]]}, "structure_relaxed_in_r2scan": {"lattice_angstrom": [[4.174, 8.349, 0.0], [-8.349, 4.174, 0.0], [2.065, -3.99, 38.996]], "species": ["Ge", "Ge", "Ge", "Ge", "Ge", "Ge", "Ge", "Ge", "W", "W", "W", "W", "Ge", "Ge", "Ge", "Ge", "Ge", "Ge", "Ge", "P", "P", "Ge", "P", "In", "In", "In", "In", "In", "P", "P", "P", "P", "P", "In", "In", "In", "In", "In", "P", "P", "P", "P", "P", "In", "In", "In", "In", "In", "P", "P", "P", "P", "P", "In", "In", "In", "In", "In", "P", "P", "P", "P", "P", "In", "In", "In", "In", "In", "P", "P", "P", "P", "P", "In", "In", "In", "In", "In", "P", "P", "P", "P", "P", "In", "In", "In", "In", "In", "P", "P", "P", "P", "P", "In", "In", "In", "In", "In", "P", "P", "P", "Ge", "Ge", "Ge", "Ge", "Ge", "Ge", "Ge", "Ge", "W", "W", "W", "W", "Ge", "Ge", "Ge", "Ge", "Ge", "Ge", "Ge", "Ge", "W", "W", "W", "W", "Ge", "Ge", "Ge", "Ge", "Ge", "Ge", "Ge", "Ge", "W", "W", "W", "W", "Ge", "Ge", "Ge", "Ge", "Ge", "Ge", "Ge", "Ge", "W", "W", "W", "W", "Ge", "Ge", "Ge", "Ge", "Ge", "Ge", "Ge", "Ge", "W", "W", "W", "W"], "cartesian_positions_angstrom": [[0.438, 6.685, -15.842], [-5.817, 4.615, -15.805], [-1.625, 2.549, -15.79], [-3.702, 8.779, -15.643], [0.473, 9.291, -15.144], [-3.751, 11.427, -15.088], [-1.682, 5.143, -14.925], [-5.828, 7.266, -14.963], [2.497, 5.749, -14.606], [-3.765, 3.553, -14.588], [0.407, 1.468, -14.576], [-1.593, 7.784, -14.522], [-3.845, 5.962, -13.721], [2.564, 8.293, -13.754], [0.526, 4.354, -13.707], [-1.406, 10.243, -13.702], [-6.165, 4.784, -12.885], [0.367, 6.914, -12.927], [-2.373, 2.336, -12.784], [-2.972, 7.643, -12.472], [0.017, 2.578, -12.398], [-4.638, 9.636, -12.373], [-2.783, 11.011, -11.997], [-6.346, 6.186, -10.494], [-1.771, 6.416, -10.442], [1.99, 6.233, -10.437], [-2.849, 2.04, -10.174], [-1.445, 10.476, -9.932], [-2.088, 4.245, -9.009], [-6.326, 8.28, -8.958], [2.084, 8.296, -8.886], [-2.062, 8.32, -8.749], [-6.273, 4.289, -8.739], [0.043, 8.298, -7.301], [-4.118, 4.296, -7.376], [-4.242, 8.351, -7.424], [-0.035, -0.007, -7.359], [-0.045, 4.124, -7.443], [-4.157, 2.13, -5.934], [-4.172, 6.325, -5.872], [-4.187, 10.419, -5.913], [-0.02, 2.087, -5.901], [0.006, 6.187, -5.895], [2.087, 6.262, -4.428], [-2.087, 2.087, -4.428], [-2.087, 6.262, -4.428], [-2.087, 10.436, -4.428], [-6.262, 6.262, -4.428], [2.087, 8.349, -2.952], [-2.087, 4.174, -2.952], [-2.087, 8.349, -2.952], [-6.262, 4.174, -2.952], [2.087, 4.174, -2.952], [-4.174, 8.349, -1.476], [0.0, 0.0, -1.476], [0.0, 4.174, -1.476], [0.0, 8.349, -1.476], [-4.174, 4.174, -1.476], [-4.174, 10.436, 0.0], [0.0, 2.087, 0.0], [0.0, 6.262, 0.0], [-4.174, 2.087, 0.0], [-4.174, 6.262, 0.0], [-2.087, 6.262, 1.476], [-2.087, 10.436, 1.476], [-6.262, 6.262, 1.476], [2.087, 6.262, 1.476], [-2.087, 2.087, 1.476], [-2.087, 8.349, 2.952], [-6.262, 4.174, 2.952], [2.087, 4.174, 2.952], [2.087, 8.349, 2.952], [-2.087, 4.174, 2.952], [0.0, 4.174, 4.428], [0.0, 8.349, 4.428], [-4.174, 4.174, 4.428], [-4.174, 8.349, 4.428], [0.0, 0.0, 4.428], [-0.01, 6.271, 5.884], [-4.076, 2.086, 5.883], [-4.167, 6.276, 5.927], [-4.209, 10.436, 5.921], [0.03, 2.084, 5.893], [-6.262, 6.292, 7.401], [2.018, 6.309, 7.418], [-2.003, 2.042, 7.414], [-2.068, 6.308, 7.387], [-2.024, 10.415, 7.259], [-6.261, 4.12, 8.758], [-2.02, 4.187, 8.829], [-1.939, 8.413, 8.847], [2.022, 4.202, 8.885], [2.13, 8.373, 8.99], [-4.106, 8.978, 10.065], [-4.157, 4.078, 10.147], [-4.081, 11.807, 10.272], [-0.036, 4.43, 10.432], [0.052, 8.688, 10.523], [-0.211, 6.555, 11.979], [-4.53, 7.68, 12.2], [-0.314, 2.518, 12.258], [-4.444, 5.194, 12.469], [-7.558, 4.571, 12.579], [-3.681, 2.346, 12.625], [-5.548, 9.621, 13.011], [-2.252, 6.506, 13.098], [-1.692, 9.924, 13.584], [2.605, 7.967, 13.661], [0.724, 3.788, 13.805], [0.605, 6.299, 14.382], [-1.62, 2.128, 14.37], [-5.774, 4.159, 14.42], [-3.598, 8.405, 14.427], [-5.555, 6.698, 14.842], [-1.629, 4.718, 14.873], [0.448, 8.91, 14.862], [-3.658, 10.993, 14.949], [-3.689, 3.244, 15.614], [0.487, 1.134, 15.634], [-1.6, 7.334, 15.678], [-5.763, 9.408, 15.726], [2.574, 7.882, 16.355], [-1.605, 9.968, 16.386], [0.462, 3.746, 16.382], [-3.678, 5.826, 16.476], [-5.763, 4.223, 17.052], [-1.594, 2.137, 17.032], [-3.652, 8.407, 17.085], [0.51, 6.323, 17.066], [0.45, 8.966, 17.687], [-3.73, 11.053, 17.719], [-1.622, 4.769, 17.736], [-5.825, 6.872, 17.671], [2.558, 5.29, 18.468], [-1.6, 7.381, 18.45], [0.465, 1.132, 18.434], [-3.703, 3.198, 18.425], [-1.598, 9.987, 19.072], [2.572, 7.899, 19.073], [-3.701, 5.81, 19.068], [0.499, 3.717, 19.093], [0.435, 6.36, 19.809], [-3.741, 8.441, 19.8], [-1.65, 2.182, 19.798], [-5.823, 4.28, 19.802], [-5.804, 6.857, 20.457], [-1.642, 4.774, 20.442], [-3.711, 11.062, 20.437], [0.457, 8.965, 20.428], [-1.611, 7.374, 21.165], [2.559, 5.306, 21.145], [-3.688, 3.207, 21.2], [0.478, 1.126, 21.193], [0.395, 3.78, 21.832], [-3.728, 5.832, 21.817], [2.509, 7.939, 21.822], [-1.678, 10.02, 21.783], [-5.819, 4.252, 22.552], [-1.645, 2.188, 22.528], [-3.73, 8.461, 22.483], [0.429, 6.375, 22.515]]}}], "notes_on_the_results": {"notes": ["in cell 1 the two interfaces together are rich in the semiconductor's anions, as the search could choose among a face's endings and add atoms; a real contact with fewer to draw on could have another barrier", "the chemical potentials given are in the middle of the range that the two crystals allow; the search could add or remove atoms at those, as if from a reservoir, and the interface energy includes what that gained; had the two crystals been their only source, with pure elements left over, the same cells would give about 1.3 J/m², or less if those elements reacted in turn"]}, "run_times": ["structure search with the learned potential PET-MAD, 4 runs (126 to 181 atoms): 714 to 1,047 s each on 16 vCPUs (AMD EPYC).", "r²SCAN relaxation in our DFT code, 2 runs (161 to 174 atoms): 259 to 337 s each on 16 vCPUs (AMD EPYC).", "r²SCAN single point in our DFT code (174 atoms): 390 s on 60 vCPUs (AMD EPYC).", "r²SCAN single point in our DFT code (161 atoms): 441 s on 60 vCPUs (AMD EPYC)."]}